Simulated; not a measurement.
{"formula": "CrTeSe", "space_group": "P2_1/m", "property": "magnetic ground state among collinear orders", "method": {"name": "r²SCAN+rVV10", "program": "dft", "known_error": "On metals of V to Ni other than oxides and halides in our tests, it told rightly whether a magnet has a net moment or is an antiferromagnet in 82 of 96, made strong magnets' net moments 14% too large on average, and gave moments to 13 of 22 that have no magnetic order. Its competing phases and elements may have used any of our builds. Put on one zero, their energies agreed within 0.13 meV per atom in nine of ten, but about one magnetic run in fifty ended in another state."}, "notes": ["The moments are spins alone, and a site's is that within a sphere whose radius is about 0.4 of its atom's shortest bond.", "The values with spin–orbit coupling rest on a further run, with no atom moved and the spins started along c. All the others leave it out.", "The polarisation is averaged over about 0.1 eV.", "Moments that are too large can reverse the polarisation's sign, as they do in iron.", "In our tests, without rVV10, r²SCAN made most magnetic metals' net moments too large, a few by over half. A weak moment can be several times too large, and even a large one may not be real.", "Without a U, r²SCAN+rVV10 can turn an insulating sulfide or selenide with moments into a metal, as r²SCAN did GaV₄S₈ in our tests, though most such metals had no gap in HSE06 either.", "r²SCAN's large moments on Cr made several metals' volumes over 5% too large in our tests."], "caution": "Some of these results are doubtful; see the notes after them.", "values": {"magnetic_order": "ferromagnetic", "kind_of_order_is_decided_in_this_method": true, "net_moment_μB_per_formula_unit": 2.52, "magnetisation_T": 0.42, "site_moments_μB": {"Cr": 2.75, "Te": -0.18, "Se": -0.18}, "spin_polarisation_at_fermi_level_percent": 32, "with_spin_orbit": {"sizes_of_spin_moments_μB": {"Cr": 2.75, "Te": 0.19, "Se": 0.18}, "net_spin_moment_μB_per_formula_unit": 2.51}, "without_it_on_the_same_k_points": {"sizes_of_spin_moments_μB": {"Cr": 2.74, "Te": 0.2, "Se": 0.18}, "net_spin_moment_μB_per_formula_unit": 2.47}, "list_of_orders": [{"order": "parallel spins", "energy_meV_per_magnetic_atom": 0}, {"order": "spins opposed in none of the Cr–Cr pairs at 3.37 Å, none at 4.09 Å, all at 5.88 Å and none at 6.50 Å", "energy_meV_per_magnetic_atom": 4.5}, {"order": "spins opposed in all of the Cr–Cr pairs at 3.37 Å, none at 4.09 Å, none at 5.88 Å and all at 6.50 Å", "energy_meV_per_magnetic_atom": 25}, {"order": "spins opposed in all of the Cr–Cr pairs at 3.37 Å, none at 4.09 Å, all at 5.88 Å and all at 6.50 Å", "energy_meV_per_magnetic_atom": 35}]}, "structure": {"cell": {"a": 6.482, "b": 3.641, "c": 5.901, "beta": 89.52}, "sites": [["Cr", "2e", 0.2184, 0.25, 0.0087], ["Te", "2e", 0.5717, 0.25, 0.2497], ["Se", "2e", 0.9201, 0.25, 0.7508]], "relaxed_in": "r²SCAN+rVV10", "starting_structure": "a calculated one from the Alexandria database"}, "ground_state": {"method": "r²SCAN+rVV10", "program": "dft", "energy_above_hull_meV_per_atom": 68}, "notes_on_the_results": {"notes": ["By their coarse meshes of k-points, the list's energies can be several meV off.", "The crystal's relaxation moved far from the starting structure.", "This is the lowest state found from 18 collinear starts. The list's distances and energies, per Cr, are from rougher runs with fewer k-points, on the structure relaxed from parallel spins. With the two compared states relaxed and with the full k-points, the best other state lies 5.2 meV per Cr higher. The list leaves out further states, from +63 up."]}}